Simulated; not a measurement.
{"formula": "CsAgNiF5", "space_group": "Imma", "property": "Bader charges", "method": {"name": "r²SCAN+U (U = 2.4 eV on Ni), with Bader's analysis of the density", "program": "our DFT code", "known_error": "In our tests on over 100 crystals, our DFT code's and VASP's mean charges of an element differed by 0.01 e in the median, and by about 0.3 e at most, in perchlorates, where our DFT code's match a calculation with all the electrons."}, "notes": ["Sites are numbered by element in the order of the structure's list, and are given only where an element's atoms differ by 0.05 e or more.", "A Bader charge is not an oxidation state: in a salt it's usually smaller, and in an alloy it also counts how the atoms share the space.", "Our own script averages the atoms' charges, and gives any maximum of the density on a bond between two like atoms of a non-metal or metalloid to those atoms.", "The remaining notes are on the crystal's structure and ground state.", "r²SCAN+U can choose the wrong magnetic order, or give one to a crystal that really has none."], "caution": "The crystal's structure or ground state is in some doubt; see the notes after the results.", "structure": {"cell": {"a": 6.364, "b": 7.657, "c": 10.99}, "sites": [["Cs", "4e", 0, 0.25, 0.6133], ["Ag", "4c", 0.25, 0.25, 0.25], ["Ni", "4a", 0, 0, 0], ["F", "4e", 0, 0.25, 0.9389], ["F", "16j", 0.2261, 0.0597, 0.1177]], "relaxed_in": "r²SCAN+U (U = 2.4 eV on Ni)", "starting_structure": "a calculated one from the Open Quantum Materials Database"}, "values": {"mean_charges_e": {"Cs": 0.94, "Ag": 1.15, "Ni": 1.52, "F": -0.72}, "charges_of_unlike_sites_e": {"F1": -0.78, "F2": -0.71}, "mean_basin_volumes_Å3": {"Cs": 35.4, "Ag": 17.6, "Ni": 8.6, "F": 14.5}}, "ground_state": {"method": "r²SCAN+U", "program": "our DFT code", "energy_above_hull_meV_per_atom": 34, "magnetic_order": "ferrimagnetic"}, "notes_on_the_results": {"notes": ["The remaining notes are on the crystal's structure and ground state.", "The crystal has moments on Ag, which has no U, and in our tests on such compounds the gap in r²SCAN+U was typically a third of HSE06's."]}, "run_times": {"this_property": ["Our DFT code, r²SCAN+U single point with Bader charges (16 atoms, 144 k-points, spin-polarised): 37 s on 16 vCPUs (Intel Xeon)."]}}